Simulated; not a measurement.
{"material": "Pm-3m ZrRu(110) on Fd-3m TiW(110) [bcc (110)]", "family": "joints between two conductors", "design": {"substrate": "TiW", "film": "ZrRu", "fit": 1}, "method": "One abrupt interface between two stoichiometric slabs in vacuum, at 0 K, with the film strained to the substrate. Indices are on the axes of each space group's standard setting. Each crystal was relaxed beforehand in r²SCAN+rVV10 in VASP. The learned potential PET-MAD ranked its faces and endings, and with D3 chose the arrangement, and but for magnetic metals and some other magnets set the film's thinning and inner displacements and each slab's far face, which DFT holds as they are. r²SCAN+rVV10 in our DFT code (PAW, 480 eV, dipole correction) relaxed up to 6 Å on each side of the interface, and the same atoms of each slab alone, for up to three pairs of endings. The values are those of the pair with the highest work of separation less the cost of its two cuts, which is the potential's less what the bare slabs gain in DFT.", "check_against_measurements": {"summary": "The works were compared with published values for 30 pairs. The 6 pairs of solid elements, whose values rest on estimated surface energies, were 0.27 J/m² off (root mean square), but the 24 of a metal on a carbide, nitride or boride, mostly measured as liquid drops and then raised by 28% (the median by which the solid metals' calculated surface energies exceed their liquids' measured surface tensions), were 1.3 J/m² too high on average, and their differences hardly beat predicting none (1.15 against 1.26 J/m²). The work functions of 41 faces, nearly all of elements, were 0.31 eV off, and 0.11 eV too low on average. Works between other compounds, and the distance, are unchecked. About a fifth of the library was added after this comparison: most of its magnets, ordered alloys and semimetals, every crystal of over 24 atoms, and those with Pr, Nd or a noble gas.", "properties": {"work of separation": {"bar": "missed, with an error in a change of 1.18 J/m², against a bar of 0.45 and 1.44 for predicting no change", "least_change_taken_as_resolved": "1.45 J/m²"}, "contact potential": {"bar": "missed, with an error in a change of 0.41 eV, against a bar of 0.30 and 0.82 for predicting no change", "least_change_taken_as_resolved": "0.45 eV"}}}, "warnings": ["TiW is a small ordered cell, which stands for a crystal whose mixed atoms are usually disordered.", "Nothing tests how far the two crystals would react in time, or whether this interface could be grown. Other faces, endings or oxygen contents can give very different values."], "substrate": {"formula": "TiW", "space_group": "Fd-3m", "lattice_lengths_A": [6.341, 6.341, 6.341], "face": "(110)", "cells_in_the_ending": 1, "outer_planes_before_relaxing": "Ti₂W₂, Ti₂W₂ at 2.2 Å", "on_the_relaxed_bare_face": "each element's outermost atom lies at a depth of 0.0 Å for Ti and 0.2 Å for W", "bare_work_function_eV": 4.65}, "film": {"formula": "ZrRu", "space_group": "Pm-3m", "lattice_lengths_A": [3.254, 3.254, 3.254], "face": "(110)", "cells_in_the_ending": 1, "outer_planes_before_relaxing": "ZrRu, ZrRu at 2.3 Å", "on_the_relaxed_bare_face": "each element's outermost atom lies at a depth of 0.0 Å for Zr and 0.3 Å for Ru", "note": "The lattice lengths are the unstrained crystal's, and the bare levels the strained film's.", "bare_work_function_eV": 4.39}, "fit": "2 cells of ZrRu(110) on 1 of TiW(110), with [1-10] along [1-10], in 28.4 Å² and 44 atoms; the film is strained by −2.6% and −2.6% in the plane and +2.4% along its normal", "values": {"work_of_separation_J_per_m2": 5.21, "shortest_distance_across_A": 2.68, "contact_potential_eV": -0.26}, "standard_errors": {}, "definitions": {"work_of_separation_J_per_m2": "The energy to part the interface into two relaxed slabs, with the film still strained.", "shortest_distance_across_A": "The shortest distance between an atom of the substrate and one of the film.", "contact_potential_eV": "The film's work function less the substrate's, on the bare faces that join."}, "search": ["the learned potential PET-MAD, with D3's dispersion, relaxed 32 placings, and has a work of separation of 5.57 J/m² for this one", "TiW ends, before relaxing and in one cell of its face, in Ti₂W₂, Ti₂W₂ at 2.2 Å", "ZrRu ends, before relaxing and in one cell of its face, in ZrRu, ZrRu at 2.3 Å", "TiW's indices are on its ordered cell's axes, and its (110) is the (110) face of its parent bcc"], "other_endings": [], "bonding": "shortest distance across 2.68 Å (Ru–Ti, the film's atom first); contacts within 1.17 times their covalent radii and 0.7 Å of both atoms' shortest: Ru–Ti 14.1 per nm² at 2.68–3.26 Å, Ru–W 14.1 per nm² at 2.76–3.26 Å, Zr–W 14.1 per nm² at 2.88–3.23 Å, Zr–Ti 14.1 per nm² at 2.88–3.17 Å", "structure": {"cell_A": [[4.484, 0.0, 0.0], [0.0, 6.341, 0.0], [0.0, 0.0, 38.4]], "symbols": "Ti Ti W W Ti Ti W W Ti Ti W W Ti Ti W W Ti Ti W W Ti Ti W W Zr Ru Zr Ru Zr Ru Zr Ru Zr Ru Zr Ru Zr Ru Zr Ru Zr Ru Zr Ru", "substrate_atoms": 24, "positions_from_the_learned_potential_A": [[0.0, 4.78, 7.69], [2.24, 3.15, 7.69], [2.24, 0.0, 7.87], [4.48, 1.57, 7.88], [2.24, 1.59, 9.97], [4.48, 6.34, 9.98], [4.48, 3.18, 9.93], [2.24, 4.75, 9.93], [0.0, 4.76, 12.2], [2.24, 3.17, 12.2], [2.24, 0.0, 12.2], [0.0, 1.59, 12.2], [2.25, 1.59, 14.43], [0.0, 0.0, 14.44], [0.0, 3.17, 14.43], [2.25, 4.76, 14.42], [0.01, 4.76, 16.65], [2.25, 3.18, 16.67], [2.25, 0.02, 16.69], [0.01, 1.61, 16.66], [2.25, 1.62, 19.0], [0.01, 0.02, 18.81], [0.01, 3.22, 18.82], [2.26, 4.78, 18.89], [0.01, 4.8, 30.71], [2.25, 0.04, 30.42], [2.25, 4.8, 28.31], [0.01, 0.04, 28.28], [0.01, 4.8, 25.92], [2.25, 0.05, 25.92], [2.25, 4.8, 23.58], [0.01, 0.04, 23.58], [0.01, 4.8, 21.22], [2.25, 0.03, 21.17], [0.01, 1.63, 30.71], [2.25, 3.21, 30.42], [2.25, 1.63, 28.31], [0.01, 3.21, 28.28], [0.01, 1.63, 25.92], [2.25, 3.22, 25.92], [2.25, 1.63, 23.58], [0.01, 3.22, 23.58], [0.01, 1.63, 21.25], [2.25, 3.21, 21.18]], "relaxed_positions_A": [[0.0, 4.78, 7.69], [2.24, 3.15, 7.69], [2.24, 0.0, 7.87], [4.48, 1.57, 7.88], [2.24, 1.59, 9.97], [4.48, 6.34, 9.98], [4.48, 3.18, 9.93], [2.24, 4.75, 9.93], [0.0, 4.76, 12.2], [2.24, 3.17, 12.2], [2.24, 0.0, 12.2], [0.0, 1.59, 12.2], [2.24, 1.58, 14.42], [0.0, 0.0, 14.45], [0.0, 3.17, 14.44], [2.24, 4.76, 14.41], [0.0, 4.76, 16.65], [2.25, 3.17, 16.65], [2.25, 0.01, 16.67], [0.0, 1.6, 16.66], [2.25, 1.62, 19.0], [0.01, -0.01, 18.8], [0.01, 3.23, 18.82], [2.25, 4.76, 18.9], [0.0, 4.8, 30.7], [2.24, 0.04, 30.41], [2.25, 4.8, 28.3], [0.01, 0.04, 28.28], [0.01, 4.8, 25.91], [2.25, 0.04, 25.91], [2.25, 4.8, 23.56], [0.01, 0.04, 23.57], [0.01, 4.79, 21.23], [2.25, 0.04, 21.17], [0.0, 1.63, 30.7], [2.24, 3.21, 30.41], [2.25, 1.63, 28.3], [0.01, 3.21, 28.28], [0.01, 1.63, 25.91], [2.25, 3.21, 25.91], [2.25, 1.63, 23.58], [0.01, 3.21, 23.58], [0.01, 1.63, 21.24], [2.25, 3.21, 21.19]], "largest_force_eV_per_A": 0.033}, "run_times": ["structure search with the learned potential PET-MAD and D3 (44 atoms): 115 s on 16 vCPUs (AMD EPYC).", "r²SCAN+rVV10 relaxation of a slab in our DFT code, 3 runs (20 to 44 atoms): 29 to 118 s each on 16 vCPUs (AMD EPYC, Intel Xeon).", "r²SCAN+rVV10 single point of a slab in our DFT code, 3 runs (20 to 44 atoms): 16 to 80 s each on 16 vCPUs (AMD EPYC, Intel Xeon)."]}